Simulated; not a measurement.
{"formula": "CaYGaO4", "space_group": "Pnma", "property": "electronic permittivity and Born charges", "method": {"name": "HSE06 perturbation theory, with the ions held, on the structure from r²SCAN", "program": "dft", "known_error": "In our tests of HSE06 on 19 crystals without moments, the electronic permittivity was typically 2% from the measured one, and at worst 35% too low."}, "notes": ["Those differ slightly, which adds to the error of any difference between the runs, and can by itself fail a check.", "The indices and the reflectance, at normal incidence, hold well below the gap and above the vibrations, and the polarisability is by Clausius and Mossotti's relation. A single permittivity is a mean over directions, and the single index and the reflectance follow from the mean electronic permittivity. The principal indices are listed lowest first, and the birefringence is their spread.", "Tensors have x along a and y in the plane of a and b, and a Born tensor is that of the atom at its site's listed position, with a row for each direction of the field. An element's sites are numbered in the structure's order.", "The structure's stability wasn't tested in HSE06.", "The remaining notes are on the crystal's structure and ground state.", "The gap in r²SCAN is typically 20 to 30% too narrow, by our tests."], "caution": "Some of these results are doubtful; see the notes after them.", "values": {"electronic_permittivity": 3.25, "refractive_index": 1.8, "principal_refractive_indices": [1.801, 1.802, 1.806], "birefringence": 0.005, "reflectance_below_the_gap": 0.082, "electronic_polarisability_Å3_per_formula_unit": 10.1, "electronic_permittivity_tensor": [[3.24, 0, 0], [0, 3.25, 0], [0, 0, 3.26]], "born_charges_e": [{"site": "Ca", "mean": 2.33, "tensor": [[2.19, -0.35, 0], [-0.31, 2.32, -0.2], [0, -0.15, 2.48]]}, {"site": "Y", "mean": 3.75, "tensor": [[4.03, 0, -0.06], [0, 3.85, 0], [-0.06, 0, 3.38]]}, {"site": "Ga", "mean": 2.62, "tensor": [[2.54, 0, -0.05], [0, 2.52, 0], [0, 0, 2.79]]}, {"site": "O1", "mean": -2.19, "tensor": [[-2.8, 0, 0.25], [0, -1.75, 0], [0.28, 0, -2.01]]}, {"site": "O2", "mean": -2.13, "tensor": [[-2.1, 0, 0.15], [0, -1.73, 0], [0.19, 0, -2.57]]}, {"site": "O3", "mean": -2.19, "tensor": [[-1.93, 0.23, 0.11], [0.2, -2.61, 0.35], [0.09, 0.36, -2.03]]}]}, "structure": {"cell": {"a": 11.355, "b": 6.56, "c": 5.284}, "sites": [["Ca", "4a", 0, 0, 0], ["Y", "4c", 0.2221, 0.25, 0.497], ["Ga", "4c", 0.4032, 0.25, 0.941], ["O", "4c", 0.0525, 0.25, 0.7068], ["O", "4c", 0.3994, 0.25, 0.2826], ["O", "8d", 0.1699, 0.5323, 0.2713]], "relaxed_in": "r²SCAN", "starting_structure": "a calculated one from the Materials Cloud three-dimensional crystals database, as copied in the data set Massive Atomic Diversity"}, "ground_state": {"method": "r²SCAN", "program": "dft", "energy_above_hull_meV_per_atom": 0, "magnetic_order": "none"}, "notes_on_the_results": {"notes": ["The field's k-mesh was a little too coarse. So HSE06's response is corrected by two thirds of the change that r²SCAN shows from that mesh to a converged one, since HSE06's electronic permittivity changed by about that share in our tests. Uncorrected, the mean electronic permittivity is 3.23."]}, "run_times": {"this_property": ["HSE06 single point (28 atoms, 8 k-points): 22 s on 16 vCPUs (AMD EPYC).", "HSE06 DFPT permittivity and Born charges with their ground state (28 atoms, 8 k-points): 13 min on 16 vCPUs (AMD EPYC).", "r²SCAN DFPT permittivity and Born charges with their ground state (28 atoms, 8 k-points): 79 s on 16 vCPUs (AMD EPYC).", "r²SCAN DFPT permittivity and Born charges with their ground state (28 atoms, 24 k-points, further k-points of its own for the field's response): 29 s on 16 vCPUs (AMD EPYC).", "Together these used 3.9 vCPU-hours."]}}